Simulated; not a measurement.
{"formula": "Sr3Ag3Au", "space_group": "C2/m", "property": "Bader charges", "method": {"name": "r²SCAN, with Bader's analysis of the density", "program": "our DFT code", "known_error": "In our tests on over 100 crystals, our DFT code's and VASP's mean charges of an element differed by 0.01 e in the median, and by about 0.3 e at most, in perchlorates, where our DFT code's match a calculation with all the electrons."}, "notes": ["Sites are numbered by element in the order of the structure's list, and are given only where an element's atoms differ by 0.05 e or more.", "A Bader charge is not an oxidation state: in a salt it's usually smaller, and in an alloy it also counts how the atoms share the space.", "Our own script averages the atoms' charges, and gives any maximum of the density on a bond between two like atoms of a non-metal or metalloid to those atoms.", "Electrons between the atoms, as in an electride, count as an atom's unless the density has a maximum there.", "The values leave out spin–orbit coupling."], "values": {"mean_charges_e": {"Sr": 1.34, "Ag": -0.98, "Au": -1.09}, "charges_of_unlike_sites_e": {"Sr1": 1.39, "Sr2": 1.3, "Sr3": 1.33, "Ag1": -0.53, "Ag2": -1.26, "Ag3": -1.14}, "mean_basin_volumes_Å3": {"Sr": 22.1, "Ag": 34.9, "Au": 32.0}}, "structure": {"cell": {"a": 11.507, "b": 4.591, "c": 16.259, "beta": 109.08}, "sites": [["Sr", "4i", 0.051, 0, 0.3944], ["Sr", "4i", 0.1045, 0, 0.9223], ["Sr", "4i", 0.2511, 0, 0.2383], ["Ag", "4i", 0.373, 0, 0.4579], ["Ag", "4i", 0.3957, 0, 0.922], ["Ag", "4i", 0.4618, 0, 0.7685], ["Au", "4i", 0.2521, 0, 0.6172]], "relaxed_in": "r²SCAN", "starting_structure": "a calculated one from the Alexandria database"}, "ground_state": {"method": "r²SCAN", "program": "our DFT code", "energy_above_hull_meV_per_atom": 35, "magnetic_order": "none"}, "run_times": {"this_property": ["Our DFT code, r²SCAN single point with Bader charges (14 atoms, 225 k-points): 24 s on 16 vCPUs (AMD EPYC)."]}}